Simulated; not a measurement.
{"series": "B on P's site in different crystals, at a charge of 0, as a scatterer of heat", "what_changes": "the host, in order of its own conductivity", "about": "These values are gathered from the members' own records, and the series may have further members that aren't given here. A pair of members is compared in the methods that have both. The methods disagree on it if two put it in opposite orders, each by more than any stated margin, and it's otherwise too close to tell if one is within that margin. Signs are counted likewise. A percentage is null where the mean size is within the margin. Agreement between methods doesn't show that they're right.", "quantities": [{"quantity": "the thermal resistivity that 1e20 defects per cm³ add at 300 K, in m K/kW", "methods_and_checks": ["Each value is from VASP's force constants in that method, our T-matrix for one defect, and phono3py's Boltzmann equation, with our own sum over the three lowest branches. HSE06 and PBEsol take part of their force constants from r²SCAN, so the three aren't independent. Scattering by free carriers is left out, and for dopants that give them the measured added resistivity is typically four times r²SCAN's. For other impurities r²SCAN's is typically off by a factor of 1.6, either way. Both missed our pass mark of 1.5. Defects nearly always lower the conductivity, so the tally of signs says little here."], "members": [{"member": "InP", "note": "It's rough in every method, for a reason that its own record gives.", "r²SCAN": 43.3, "HSE06": 48.6, "PBEsol": 26.3}, {"member": "AlP", "note": "It's rough in every method, for a reason that its own record gives.", "r²SCAN": 11.6, "HSE06": 16.2, "PBEsol": 15.7}], "agreement": {"all methods": {"on_each_member's_sign": {"agree": 2, "disagree": 0}, "on_each_pair's_order": {"agree": 1, "disagree": 0}}, "HSE06 against r²SCAN": {"on_each_member's_sign": {"agree": 2, "disagree": 0}, "on_each_pair's_order": {"agree": 1, "disagree": 0}, "mean_difference": 4.95, "mean_absolute_difference_as_percent_of_the_mean_size": 18.0, "mean_absolute_difference_in_changes_between_members_as_percent_of_their_mean_size": 2.2}, "PBEsol against r²SCAN": {"on_each_member's_sign": {"agree": 2, "disagree": 0}, "on_each_pair's_order": {"agree": 1, "disagree": 0}, "mean_difference": -6.45, "mean_absolute_difference_as_percent_of_the_mean_size": 38.4, "mean_absolute_difference_in_changes_between_members_as_percent_of_their_mean_size": 66.6}}}, {"quantity": "the fall in the conductivity, as a mean over directions, at 300 K with 1e20 defects per cm³, in per cent", "methods_and_checks": ["Each value is from VASP's force constants in that method, our T-matrix for one defect, and phono3py's Boltzmann equation, with our own sum over the three lowest branches. HSE06 and PBEsol take part of their force constants from r²SCAN, so the three aren't independent. Scattering by free carriers is left out, and for dopants that give them the measured added resistivity is typically four times r²SCAN's. For other impurities r²SCAN's is typically off by a factor of 1.6, either way. Both missed our pass mark of 1.5. Defects nearly always lower the conductivity, so the tally of signs says little here."], "members": [{"member": "InP", "note": "It's rough in every method, for a reason that its own record gives.", "r²SCAN": 73.3, "HSE06": 77.3, "PBEsol": 57.9}, {"member": "AlP", "note": "It's rough in every method, for a reason that its own record gives.", "r²SCAN": 55.4, "HSE06": 63.4, "PBEsol": 57.0}], "agreement": {"margin": 1.0, "all methods": {"on_each_member's_sign": {"agree": 2, "disagree": 0}, "on_each_pair's_order": {"agree": 0, "disagree": 0, "too_close_to_tell": 1}}, "HSE06 against r²SCAN": {"on_each_member's_sign": {"agree": 2, "disagree": 0}, "on_each_pair's_order": {"agree": 1, "disagree": 0}, "mean_difference": 6.0, "mean_absolute_difference_as_percent_of_the_mean_size": 9.3, "mean_absolute_difference_in_changes_between_members_as_percent_of_their_mean_size": 22.3}, "PBEsol against r²SCAN": {"on_each_member's_sign": {"agree": 2, "disagree": 0}, "on_each_pair's_order": {"agree": 0, "disagree": 0, "too_close_to_tell": 1}, "mean_difference": -6.9, "mean_absolute_difference_as_percent_of_the_mean_size": 13.2, "mean_absolute_difference_in_changes_between_members_as_percent_of_their_mean_size": 95.0}}}, {"quantity": "the guest's mean stiffness against being moved alone, as a change in per cent from that of the atom that it replaces", "methods_and_checks": ["Each value is from VASP's force constants in that method, our T-matrix for one defect, and phono3py's Boltzmann equation, with our own sum over the three lowest branches. HSE06 and PBEsol take part of their force constants from r²SCAN, so the three aren't independent. Scattering by free carriers is left out, and for dopants that give them the measured added resistivity is typically four times r²SCAN's. For other impurities r²SCAN's is typically off by a factor of 1.6, either way. Both missed our pass mark of 1.5."], "members": [{"member": "InP", "note": "It's rough in every method, for a reason that its own record gives.", "r²SCAN": -29.0, "HSE06": -36.0, "PBEsol": -13.0}, {"member": "AlP", "note": "It's rough in every method, for a reason that its own record gives.", "r²SCAN": -45.0, "HSE06": -50.0, "PBEsol": -22.0}], "agreement": {"margin": 2.0, "all methods": {"on_each_member's_sign": {"agree": 2, "disagree": 0}, "on_each_pair's_order": {"agree": 1, "disagree": 0}}, "HSE06 against r²SCAN": {"on_each_member's_sign": {"agree": 2, "disagree": 0}, "on_each_pair's_order": {"agree": 1, "disagree": 0}, "mean_difference": -6.0, "mean_absolute_difference_as_percent_of_the_mean_size": 16.2, "mean_absolute_difference_in_changes_between_members_as_percent_of_their_mean_size": 12.5}, "PBEsol against r²SCAN": {"on_each_member's_sign": {"agree": 2, "disagree": 0}, "on_each_pair's_order": {"agree": 1, "disagree": 0}, "mean_difference": 19.5, "mean_absolute_difference_as_percent_of_the_mean_size": 52.7, "mean_absolute_difference_in_changes_between_members_as_percent_of_their_mean_size": 43.8}}}]}